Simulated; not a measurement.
{"formula": "Y3Co2Sn3", "space_group": "Cmcm", "property": "orbital make-up of the electronic states", "method": {"name": "r²SCAN, with Löwdin's projections of the states", "program": "our DFT code", "known_error": "In our tests on 61 crystals, our DFT code and VASP agreed within 0.05 eV on a centre and 1 point on a share nine times in ten, but another choice of orbitals often changes a share by 10 to 60% of itself, and typically moves a centre by 0.1 eV, or by 0.3 for an early metal's d and 0.7 for a metal's p."}, "notes": ["Our DFT code projects the states on free atoms' orbitals, made orthogonal by Löwdin's method, and our own script averages over energy, so counts and shares are approximate.", "A shell's centre is the mean energy of the middle 80% of its filled states, over all its element's atoms, and its marks are the means around their 10% and 90% points. Its count includes its share of the bonds, so a formally empty shell has one too.", "Energies are from the Fermi level, and states are counted down to −12 eV, or −17 for Y 4d, Sn 5s and Sn 5p. A shell may have gaps between its marks, so its centre is a mean and needn't be a level. Weight in a distant band can pull a mark far out, and the centre too.", "Densities of states are of both spins, and are converged to about 5%, except beside narrow peaks and in dips. Those at the Fermi level are averaged over about 0.1 eV, so beside a steep edge they take in its tail.", "The rest of the states lies in shells that aren't named, such as most elements' outer s, or in no orbital, as between the atoms. Most metals' empty p shells aren't projected on, so their neighbours' counts and shares take in part of that weight.", "The d shell of Y is wide enough to take in part of the neighbours' states, so its weight in the filled states and at the Fermi level can be too high.", "These states are calculated without spin–orbit coupling, which would split Sn 5p.", "The remaining notes are on the crystal's structure and ground state.", "r²SCAN puts the magnetic metals Cr, Fe and Co too low in energy beside many of their compounds, so one that has been made can seem unstable, most of all where that element is among its competing phases.", "r²SCAN can give a metal moments that are too large, or that the real one lacks, and can choose the wrong order."], "caution": "The crystal's structure or ground state is in some doubt; see the notes after the results.", "structure": {"cell": {"a": 4.464, "b": 10.882, "c": 14.788}, "sites": [["Y", "4c", 0, 0.1435, 0.25], ["Y", "8f", 0, 0.423, 0.1094], ["Co", "8f", 0, 0.3007, 0.6109], ["Sn", "4c", 0, 0.8466, 0.25], ["Sn", "8f", 0, 0.1343, 0.0375]], "relaxed_in": "r²SCAN", "starting_structure": "a calculated one from the Alexandria database"}, "values": {"filled_shells": {"Y 4d": {"electrons_per_atom": 2.1, "centre_eV": -2.05, "lower_mark_eV": -6.3, "upper_mark_eV": -0.4}, "Co 3d": {"electrons_per_atom": 7.8, "centre_eV": -1.92, "lower_mark_eV": -3.2, "upper_mark_eV": -0.6}, "Sn 5s": {"electrons_per_atom": 1.4, "centre_eV": -7.72, "lower_mark_eV": -9.2, "upper_mark_eV": -4.3}, "Sn 5p": {"electrons_per_atom": 3.1, "centre_eV": -2.58, "lower_mark_eV": -4.9, "upper_mark_eV": -0.8}}, "states_at_the_fermi_level_per_eV_per_atom": 0.5, "mean_states_per_eV_per_atom_in_ranges_from_the_fermi_level": {"−1.5 to 0 eV": 0.98, "−0.3 to 0 eV": 0.58, "0 to 0.3 eV": 0.53, "0 to 1.5 eV": 0.61}, "shares_at_the_fermi_level_percent": {"Co 3d": 41, "Y 4d": 34, "Sn 5p": 18, "Sn 5s": 1, "the rest": 7}, "states_at_the_fermi_level_per_eV_per_atom_of_its_element": {"Y 4d": 0.45, "Co 3d": 0.82, "Sn 5s": 0.015, "Sn 5p": 0.24}}, "ground_state": {"method": "r²SCAN", "program": "our DFT code", "energy_above_hull_meV_per_atom": 81, "magnetic_order": "antiferromagnetic"}, "notes_on_the_results": {"notes": ["Within 1.5 eV of the Fermi level the density of states, per eV and atom and averaged over about 0.1 eV, is highest (1.52) at −1.30 eV. Within 1.5 eV of the Fermi level it is lowest (0.47) at +1.15 eV.", "The remaining notes are on the crystal's structure and ground state.", "In its magnetic order, a distortion strains the crystal by up to 0.2% and shifts atoms by up to 0.03 Å, which is averaged out in the structure that is given."]}, "run_times": {"this_property": ["Our DFT code, r²SCAN single point with density of states (32 atoms, 105 k-points, 480-point k-mesh for the density of states, spin-polarised): 13 min on 16 vCPUs (AMD EPYC)."]}}